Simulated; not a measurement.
{"formula": "LiAm2O3", "space_group": "Immm", "property": "relaxed structure and formation energy", "method": {"name": "r²SCAN", "program": "dft", "known_error": "On compounds of Pa to Cm in our tests, with or without rVV10, it missed over 50 measured formation enthalpies by 0.07 to 0.08 eV per atom and 147 volumes by 2.2% on average."}, "notes": ["DFT took every step of the relaxation. No distortion of lower symmetry was looked for, except any that an order of spins or orbitals brings, so the crystal may be unstable against one.", "The values with spin–orbit coupling rest on a further run, with no atom moved and the spins started along c. All the others leave it out. With Pa to Cm we haven't tested the coupling's effect on the formation energy against measurement, and it can differ much between functionals and between programs.", "The hull is built from a list of measured and predicted phases of these elements, in the same method. Most of those were relaxed by a learned potential and then loosely by DFT, which in a few left the potential's cell as it was.", "In our tests the cohesive energies of Th to Cm missed by up to 1 eV per atom.", "The density takes Am's mass number as 243.", "The states at the Fermi level are averaged over about 0.1 eV.", "A label such as O1 counts that element's sites, in the structure's order.", "The formation energy is relative to bcc Li, distorted double hcp Am (antiferromagnetic in r²SCAN, unlike the real metal) and O₂ molecules.", "Our list of phases has no other structure of this formula, so none was compared.", "Nearly all the compounds of Am from which the hull is built are copies of like elements' compounds, so a missing competing phase is likelier than usual.", "A partly filled 5f shell has several states in r²SCAN, and a calculation can end in one that is up to 0.1 eV per atom above the lowest, with another gap and another ranking of the magnetic orders. In our tests, r²SCAN's volumes for metals with moments on americium ran from 4 to 15% too large. In our tests against measurement, r²SCAN bound trivalent americium too weakly, by about 0.8 eV for each Am atom, and tetravalent by 0.4. So it can make americium divalent where it really isn't.", "The moments on americium are the spins alone, without the orbital moment. In trivalent americium, the usual kind, the orbital moment cancels the spin, so americium may really have no moment.", "Americium has no stable isotope, so this crystal is radioactive.", "DFT can miss strong correlation in the 5f bands of americium, so the real states at the Fermi level may be quite different.", "Without a U, r²SCAN can turn an insulating oxide or halide with moments into a metal.", "r²SCAN can give a metal moments that are too large, or that the real one lacks, and can choose the wrong order."], "caution": "Some of these results are doubtful; see the notes after them.", "values": {"formation_energy_eV_per_atom": -2.774, "energy_above_hull_meV_per_atom": 4, "cohesive_energy_eV_per_atom": 5.22, "band_gap_eV": 0.0, "states_at_fermi_level_per_eV_per_atom": 0.67, "unenhanced_sommerfeld_coefficient_mJ_per_K2_per_mol_of_atoms": 1.58, "density_g_per_cm3": 11.18, "volume_Å3_per_atom": 13.39, "magnetic_order": "ferromagnetic", "kind_of_order_is_decided_in_this_method": false, "net_moment_μB_per_formula_unit": 13.0, "formation_energy_with_spin_orbit_eV_per_atom": -2.796, "band_gap_with_spin_orbit_eV": 0.0, "states_at_fermi_level_with_spin_orbit_per_eV_per_atom": 0.84, "dimensions_of_bonding": 3, "is_polar": false, "nearest_neighbours_Å": {"Li–O": 1.87, "Am–O": 2.41}, "neighbours": {"Li": "4 O (2 at 1.87 and 2 at 2.18 Å, the nearest two 180° apart) [LiO₄ square, uneven bonds]", "Am": "7 O (1 at 2.41, 2 at 2.50 and 4 at 2.53 Å)", "O1": "2 Li at 1.87 Å (180° apart) and 4 Am at 2.50 Å", "O2": "1 Li at 2.18 Å and 5 Am (1 at 2.41 and 4 at 2.53 Å)"}, "shortest_distances_of_other_pairs_Å": {"Li–Am": 3.12, "Li–Li": 3.34, "Am–Am": 3.34}, "lowest_mixture_of_other_formulas": [{"formula": "Am2O3", "space_group": "Ia-3", "share_of_atoms": 0.417, "formation_energy_eV_per_atom": -3.215}, {"formula": "AmO", "space_group": "P6_3mc", "share_of_atoms": 0.333, "formation_energy_eV_per_atom": -2.827, "structure_is_by_analogy": true}, {"formula": "Li2O", "space_group": "Fm-3m", "share_of_atoms": 0.25, "formation_energy_eV_per_atom": -1.982, "structure_is_from": "the Materials Project"}], "energy_above_that_mixture_meV_per_atom": 4}, "structure": {"cell": {"a": 3.337, "b": 3.736, "c": 12.889}, "sites": [["Li", "2a", 0, 0, 0], ["Am", "4i", 0, 0, 0.356], ["O", "2d", 0.5, 0, 0.5], ["O", "4i", 0, 0, 0.1689]], "relaxed_in": "r²SCAN", "before_relaxation": {"source": "a guess, made by putting other elements into another crystal's structure, with its cell estimated from like compounds, by learned potentials and a fit to DFT's volumes", "left_out_as_compressed": true, "compared_with": "the relaxed cell, which is over 3% larger"}}, "notes_on_the_results": {"notes": ["Through its 4 O, Li shares edges with 8 Am, and corners with 2 Li (Li–O–Li 180°) and 2 Am. Through its 7 O, Am shares faces with 2 Am, edges with 4 Li and 7 Am, and corners with 1 Li and 6 Am.", "The relaxed crystal is itself among the listed phases, one built by analogy with a form of LiSm₂O₃.", "The magnetic order is undecided, since the lowest states are too close to rank with confidence.", "Spin–orbit coupling's change in the states at the Fermi level is so large that it may come from a sharp peak in the density of states, and is then unreliable."]}, "run_times": {"relaxation_and_ground_state": ["r²SCAN single point, 14 runs (spin-polarised): from 21 s (6 atoms, 243 k-points, light settings) to 2.0 min (6 atoms, 1,125 k-points) on 4 vCPUs (Intel Xeon), summing to 12 min.", "r²SCAN single point, 3 runs (spin-polarised): from 28 s (6 atoms, 1,200 k-points) to 59 s (24 atoms, 120 k-points, light settings) on 16 vCPUs (Intel Xeon), summing to 2.3 min.", "r²SCAN relaxation (6 atoms, 480 k-points, spin-polarised, 8 steps): 71 s on 16 vCPUs (Intel Xeon).", "r²SCAN single point with band energies, 2 runs (6 atoms, 1,200 k-points, spin-polarised): 20 s (bands at 5 k-points) and 24 s (bands at 420 k-points) on 16 vCPUs (Intel Xeon).", "r²SCAN single point with density of states (6 atoms, 243 k-points, 1,944-point k-mesh for the density of states, spin-polarised): 10 s on 16 vCPUs (Intel Xeon).", "r²SCAN+SOC single point with density of states (6 atoms, 243 k-points, 1,944-point k-mesh for the density of states): 1.9 min on 16 vCPUs (Intel Xeon).", "Together these used 2.5 vCPU-hours."]}}